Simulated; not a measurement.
{"formula": "Cs3Ta5O14", "space_group": "P31m", "property": "relaxed structure and formation energy", "method": {"name": "r²SCAN", "program": "dft", "known_error": "On oxides and halides in our tests, it missed measured formation enthalpies by 0.07 eV per atom and volumes by 1% on average. Its competing phases and elements may have used any of our builds. Put on one zero, their energies agreed within 0.13 meV per atom in nine of ten, but about one magnetic run in fifty ended in another state."}, "notes": ["The values with spin–orbit coupling rest on a further run, with no atom moved. All the others leave it out.", "The hull is built from a list of measured and predicted phases of these elements, in the same method. Most of those were relaxed by a learned potential and then loosely by DFT, which in a few left the potential's cell as it was.", "In our tests the cohesive energies of 22 transition metals missed by 0.4 eV per atom on average, and a compound carries its elements' errors in proportion.", "A label such as Ta1 counts that element's sites, in the structure's order.", "The formation energy is relative to bcc Cs, bcc Ta and O₂ molecules.", "In a wide-gap oxide of Ti, V, Nb, Ta, Mo or W, the gap in r²SCAN is typically 0 to 15% below the measured edge of absorption, by our tests.", "With spin–orbit coupling a gap in r²SCAN is usually too narrow, so it needn't be nearer the real one than the gap without."], "structure": {"cell": {"a": 9.319, "c": 5.612}, "sites": [["Cs", "3c", 0.3788, 0, 0], ["Ta", "2b", "1/3", "2/3", 0.4918], ["Ta", "3c", 0.7709, 0, 0.5071], ["O", "2b", "1/3", "2/3", 0.8077], ["O", "3c", 0.1695, 0, 0.4503], ["O", "3c", 0.7466, 0, 0.8171], ["O", "6d", 0.1669, 0.709, 0.3874]], "relaxed_in": "r²SCAN", "before_relaxation": {"source": "a guess, made by putting other elements into a known structure and scaling its cell", "space_group": "P31m", "cell": {"a": 9.5, "c": 5.756}, "sites": [["Cs", "3c", 0.3878, 0, 0], ["Ta", "2b", "1/3", "2/3", 0.4768], ["Ta", "3c", 0.7696, 0, 0.4926], ["O", "2b", "1/3", "2/3", 0.7856], ["O", "3c", 0.1674, 0, 0.4326], ["O", "3c", 0.7474, 0, 0.7939], ["O", "6d", 0.1698, 0.7088, 0.3653]]}}, "values": {"formation_energy_eV_per_atom": -2.864, "energy_above_hull_meV_per_atom": 122, "cohesive_energy_eV_per_atom": 6.57, "band_gap_eV": 4.83, "gap_is_direct": false, "least_direct_gap_eV": 4.95, "density_g_per_cm3": 6.01, "volume_Å3_per_atom": 19.19, "magnetic_order": "none", "formation_energy_with_spin_orbit_eV_per_atom": -2.86, "band_gap_with_spin_orbit_eV": 4.72, "least_direct_gap_with_spin_orbit_eV": 4.83, "dimensions_of_bonding": 3, "is_polar": true, "nearest_neighbours_Å": {"Ta–O": 1.75, "Cs–O": 3.11}, "neighbours": {"Cs": "11 O at 3.11 to 3.65 Å [2 more O at 4.21 Å]", "Ta1": "4 O (1 at 1.77 and 3 at 1.87 Å) [TaO₄ tetrahedron]", "Ta2": "5 O (1 at 1.75, 2 at 1.95 and 2 at 2.02 Å) [TaO₅ square pyramid]", "O1": "1 Ta at 1.77 Å and 3 Cs at 3.11 Å", "O2": "2 Ta at 1.95 Å (144° apart) and 2 Cs at 3.19 and 3.65 Å", "O3": "1 Ta at 1.75 Å and 3 Cs (2 at 3.28 and 1 at 3.58 Å)", "O4": "2 Ta at 1.87 and 2.02 Å (142° apart) and 2 Cs at 3.26 and 3.44 Å"}, "shortest_distances_of_other_pairs_Å": {"Ta–Ta": 3.69}, "lowest_mixture_of_other_formulas": [{"formula": "CsTaO3", "space_group": "C2/m", "share_of_atoms": 0.568, "formation_energy_eV_per_atom": -2.844, "structure_is_by_analogy": true}, {"formula": "CsTa5O13", "space_group": "Pbcm", "share_of_atoms": 0.432, "formation_energy_eV_per_atom": -3.054, "structure_is_by_analogy": true}], "energy_above_that_mixture_meV_per_atom": 71}, "measured": ["Measured on Cs3Ta5O14 (Pbam): volume 16.36 Å³/atom (295 K, diffraction)."], "notes_on_the_results": {"notes": ["DFT reaches this structure both by itself and after a learned potential has taken the relaxation's first steps. No distortion of lower symmetry was looked for, except any that an order of spins or orbitals brings, so the crystal may be unstable against one.", "Through its 4 O, Ta1 shares corners with 3 Ta (Ta–O–Ta 142°). Through its 5 O, Ta2 shares corners with 4 Ta (Ta–O–Ta 142 to 144°). That count leaves out Cs.", "The crystal lies 122 meV per atom above another structure of this formula, one from the Materials Project in space group Pbam. That structure has a formation energy of −2.985 eV per atom and 16.6 Å³ per atom, and is listed with 88 atoms in its primitive cell. On its own mesh of k-points, that structure's gap is 4.4 eV in r²SCAN. The Materials Project or the COD lists a sample in that space group.", "No moments survive from a start with parallel spins.", "The band gap is indirect, from L to Γ. The least direct gap lies at Γ."]}, "run_times": {"relaxation_and_ground_state": ["The learned potential PET-MAD, first guess at the structure, which DFT may not use (22 atoms): 9 s on 4 vCPUs (Intel Xeon).", "r²SCAN single point, 4 runs (22 atoms): from 21 s (24 k-points) to 47 s (112 k-points) on 4 vCPUs (Intel Xeon), summing to 2.4 min.", "r²SCAN relaxation (22 atoms, 36 k-points, 7 steps): 14 s on 16 vCPUs (Intel Xeon).", "r²SCAN relaxation (22 atoms, 16 k-points, 8 steps): 31 s on 4 vCPUs (Intel Xeon).", "r²SCAN single point with band energies, 2 runs (22 atoms, 36 k-points): 12 s (bands at 21 k-points) and 18 s (bands at 46 k-points) on 16 vCPUs (Intel Xeon).", "r²SCAN+SOC single point with band energies, 2 runs (22 atoms, 24 k-points): 30 s (with a search for the band edges over many further k-points) and 32 s (bands at 9 k-points) on 16 vCPUs (Intel Xeon).", "Together these used 41 vCPU-minutes."]}}